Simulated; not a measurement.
{"formula": "Ta5Nb4Au2", "space_group": "P-1", "property": "orbital make-up of the electronic states", "method": {"name": "r²SCAN, with Löwdin's projections of the states", "program": "our DFT code", "known_error": "In our tests on 61 crystals, our DFT code and VASP agreed within 0.05 eV on a centre and 1 point on a share nine times in ten, but another choice of orbitals often changes a share by 10 to 60% of itself, and typically moves a centre by 0.1 eV, or by 0.3 for an early metal's d and 0.7 for a metal's p."}, "notes": ["Our DFT code projects the states on free atoms' orbitals, made orthogonal by Löwdin's method, and our own script averages over energy, so counts and shares are approximate.", "A shell's centre is the mean energy of the middle 80% of its filled states, over all its element's atoms, and its marks are the means around their 10% and 90% points. Its count includes its share of the bonds, so a formally empty shell has one too.", "Energies are from the Fermi level, and states are counted down to −12 eV, or −17 for Ta 5d and Nb 4d. A shell may have gaps between its marks, so its centre is a mean and needn't be a level. Weight in a distant band can pull a mark far out, and the centre too.", "Densities of states are of both spins, and are converged to about 5%, except beside narrow peaks and in dips. Those at the Fermi level are averaged over about 0.1 eV, so beside a steep edge they take in its tail.", "The rest of the states lies in shells that aren't named, such as most elements' outer s, or in no orbital, as between the atoms. Most metals' empty p shells aren't projected on, so their neighbours' counts and shares take in part of that weight.", "These states are calculated without spin–orbit coupling, which would split Au 5d and Ta 5d."], "structure": {"cell": {"a": 2.817, "b": 7.18, "c": 9.807, "alpha": 91.64, "beta": 95.11, "gamma": 97.63}, "sites": [["Ta", "1a", 0, 0, 0], ["Ta", "2i", 0.2545, 0.4529, 0.3692], ["Ta", "2i", 0.4521, 0.099, 0.2692], ["Nb", "2i", 0.1007, 0.823, 0.459], ["Nb", "2i", 0.1664, 0.6426, 0.9089], ["Au", "2i", 0.3747, 0.2733, 0.814]], "relaxed_in": "r²SCAN", "starting_structure": "a calculated one from the Alexandria database"}, "values": {"filled_shells": {"Ta 5d": {"electrons_per_atom": 4.0, "centre_eV": -1.94, "lower_mark_eV": -4.3, "upper_mark_eV": -0.4}, "Nb 4d": {"electrons_per_atom": 4.3, "centre_eV": -1.88, "lower_mark_eV": -4.4, "upper_mark_eV": -0.4}, "Au 5d": {"electrons_per_atom": 9.5, "centre_eV": -5.35, "lower_mark_eV": -6.3, "upper_mark_eV": -3.2}}, "states_at_the_fermi_level_per_eV_per_atom": 0.88, "mean_states_per_eV_per_atom_in_ranges_from_the_fermi_level": {"−1.5 to 0 eV": 1.1, "−0.3 to 0 eV": 0.93, "0 to 0.3 eV": 0.82, "0 to 1.5 eV": 0.65}, "shares_at_the_fermi_level_percent": {"Ta 5d": 44, "Nb 4d": 38, "Au 5d": 4, "the rest": 14}, "states_at_the_fermi_level_per_eV_per_atom_of_its_element": {"Ta 5d": 0.86, "Nb 4d": 0.91, "Au 5d": 0.2}}, "ground_state": {"method": "r²SCAN", "program": "our DFT code", "energy_above_hull_meV_per_atom": 75, "magnetic_order": "none"}, "notes_on_the_results": {"notes": ["Within 1.5 eV of the Fermi level the density of states, per eV and atom and averaged over about 0.1 eV, is highest (1.46) at the lower end of that range. Within 1.5 eV of the Fermi level it is lowest (0.43) at the upper end of that range."]}, "run_times": {"this_property": ["Our DFT code, r²SCAN single point with density of states (11 atoms, 260 k-points, 1,680-point k-mesh for the density of states): 66 s on 16 vCPUs (AMD EPYC)."]}}